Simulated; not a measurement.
{"formula": "Sr2InTaO6", "space_group": "C2/m", "property": "point defect", "of": {"defect": "Sn on In's site"}, "method": {"name": "r²SCAN supercell at one k-point, searched from several starting structures in PBEsol, corrected for its size, and set against HSE06's band edges", "program": "VASP 6.6.1, with our DFT code for the band edges and the permittivity, and pydefect 0.10.1 for the correction", "known_error": "Twenty donors' levels were 0.15 eV from measured ones on average, but the seven deeper than 0.1 eV were 0.4 off and the worst 1.4; formation energies were 0.5 eV off for Schottky and Frenkel pairs, nearly all in halides, and a like calculation of neutral oxygen vacancies was 0.8 eV off."}, "notes": ["Charges from +1 to −1 were calculated, in a supercell of 60 atoms whose images lie 9.9 Å apart. There, at one mean-value k-point, away from Γ, VASP relaxed eleven defect structures with PBEsol, and then, with r²SCAN, the best at each charge that the defect held. A relaxation stops, often at its first step in the second functional, once it is predicted to gain under 4 meV more in the first or 8 meV in the second, and that gain is counted. One that runs out of steps may have up to 50 meV left. The size correction (after Kumagai and Oba) uses a static permittivity of 18 to 32 by axis.", "Only the nearest neighbours are listed, so longer bonds may be left out. In such a compound of Ta, HSE06's gap may be too wide as well as too narrow, and the levels' depths err with it. The edges' error also passes into the formation energies of charged states, and of those with a shallow or localised carrier.", "The remaining notes are on the crystal's structure and ground state.", "In a wide-gap oxide of Ti, V, Nb, Ta, Mo or W, the gap in r²SCAN is typically 0 to 15% below the measured edge of absorption, by our tests."], "caution": "Some of these results are doubtful; see the notes after them.", "structure": {"cell": {"a": 9.923, "b": 5.746, "c": 5.785, "beta": 125.39}, "sites": [["Sr", "4i", 0.2495, 0, 0.7412], ["In", "2a", 0, 0, 0], ["Ta", "2d", 0, 0.5, 0.5], ["O", "4i", 0.261, 0, 0.1848], ["O", "8j", 0.0415, 0.2585, 0.3029]], "relaxed_in": "r²SCAN", "starting_structure": "a calculated one from the Materials Project"}, "values": {"host_band_gap_eV": 5.72, "stable_charges": null, "transition_levels": [{"charges": "+1/0", "above_valence_band_eV": null, "below_conduction_band_eV": null}], "formation_energy_with_fermi_level_at_valence_band_top_eV": {"+1": -3.51, "0": null}, "formation_energy_with_fermi_level_in_mid_gap_eV": -0.65, "growth_for_these_energies": {"favours_the_defect": "most", "chemical_potentials_from_elements_at_0_K_eV": {"Sn": 0.0, "In": -0.45}, "in_equilibrium_with": ["elemental Sn", "solid Sr₅Ta₄O₁₅ from the Materials Project", "solid SrSnO₃ from the Materials Project"]}, "unpaired_electrons": {"+1": 0, "0": 1}}, "ground_state": {"method": "r²SCAN", "program": "our DFT code", "energy_above_hull_meV_per_atom": 0, "magnetic_order": "none"}, "notes_on_the_results": {"notes": ["Aligned by the mean electrostatic potential, HSE06's valence-band top lies 0.75 eV below r²SCAN's, and its conduction-band bottom 0.30 eV above r²SCAN's, whose gap is 4.67 eV with the supercell's settings. These values leave out spin–orbit coupling, which narrows the ground state's gap by 0.02 eV. Unless it is said below, a deep level stays put while those edges move, so its depth changes by that edge's shift.", "At a charge of +1, it has 6 O at 2.08 Å, where In had 6 O at 2.15 Å. At a charge of −1, it has 6 O at 2.23 to 2.42 Å, where In had 6 O at 2.15 Å.", "The following capture's numbers are only for information, and aren't settled, since the energy of one of its two charges isn't. At a charge of 0 the defect can capture a hole from the valence-band top, which frees 4.94 eV. The atoms then move, by 2.0 amu^½ Å in mass-weighted distance, and give 1.41 eV to phonons, so the emission peaks at 3.53 eV. Of that relaxation, 0.46 eV is the correction for the cell's size, mostly for the ions' polarisation beyond it. The motion and its forces are only those within the cell. By the forces that set off that motion, the phonons' mean energy is 77 meV, and so the Huang–Rhys factor is 18. That makes the band 0.78 eV wide at half its height in the cold, and 0.82 eV at 300 K. The two states' parabolas cross 2.2 eV up, which is the classical barrier to capture without light. Any error in HSE06's gap passes into these energies. This capture is at the level (+1/0), 4.94 eV above the valence-band top and 0.78 eV below the conduction-band bottom. That isn't among the levels above, since the state at a charge of 0 misses being stable by 0.24 eV where it comes nearest. In that state the electron traps itself. 38% of its orbital is on one Sn, with 39% in all on six O nearby. The Sn's 6 bonds to O, of 2.08 Å, lengthen by 0.11 Å.", "The charge 0 misses being stable by 0.24 eV. But its electron is taken to move with the conduction-band bottom from r²SCAN to HSE06, which adds 0.30 eV, while those at −1 aren't, in much the same structure. So it may be stable, and its energy and levels aren't settled. Whether a charge more negative than 0 is stable isn't known, since that turns on an energy that this method can't give.", "These numbers aren't settled, and are only for information. The charges that came out stable are +1 and −1. With the Fermi level at the valence-band top, the formation energy came out at 1.43 eV at a charge of 0 and 5.88 eV at −1. A localised carrier's energy is from an orbital of the distorted cell without it, and moves with its band edge from r²SCAN to HSE06. Counted from the valence-band top, the runs put the level (+1/−1) at 4.70 eV.", "O₂ is taken as no richer than at 1000 K and 1 bar, and all else is at 0 K. With the Fermi level less than 3.51 eV above the valence-band top its energy is below zero, so it would form until it had pushed the Fermi level back.", "Another form of this crystal is 4 meV per atom lower, so this one may be unstable to a distortion that this supercell can't hold."]}, "run_times": {"this_property": ["Our DFT code, r²SCAN single point (10 atoms, 4×4×4 k-mesh): 10 s on 4 vCPUs (AMD EPYC).", "Our DFT code, HSE06 single point with band energies (10 atoms, 48 k-points, bands at 4 k-points): 37 s on 16 vCPUs (AMD EPYC).", "Our DFT code, r²SCAN single point with band energies (10 atoms, 5×5×5 k-mesh, bands at 4 k-points): 11 s on 4 vCPUs (AMD EPYC).", "Our DFT code, r²SCAN DFPT Γ-point phonons, permittivity and Born charges with their ground state (10 atoms, 4×4×4 k-mesh, further k-points of its own for the field's response): 16 s on 16 vCPUs (AMD EPYC).", "pydefect, finite-size charge corrections, 15 runs: 2 to 5 s each on 4 vCPUs, summing to 46 s.", "Its runs, timed or not, include those on the perfect crystal, and any on an element, but not those behind its hull of competing phases."]}}